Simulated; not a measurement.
{"formula": "InGeS3", "space_group": "P-31m", "property": "point defect", "of": {"defect": "In vacancy"}, "method": {"name": "r²SCAN+rVV10 supercell at one k-point, searched from several starting structures in PBEsol, corrected for its size, and set against HSE06's band edges", "program": "VASP 6.6.1, with our DFT code for the band edges and the permittivity, and pydefect 0.10.1 for the correction", "known_error": "This sort of defect wasn't checked systematically, but donors' levels deeper than 0.1 eV were 0.4 eV from measured ones on average, and anion vacancies' 0.6 eV, and localised holes were up to 0.8 eV too deep; formation energies were 0.5 eV off for Schottky and Frenkel pairs, nearly all in halides, and a like calculation of neutral oxygen vacancies was 0.8 eV off."}, "notes": ["Charges from +3 to −3 were calculated, in a supercell of 60 atoms whose images lie 10.9 Å apart. There, at one mean-value k-point, away from Γ, VASP relaxed 28 defect structures with PBEsol, and then, with r²SCAN+rVV10, the best at each charge that the defect held. A relaxation stops, often at its first step in the second functional, once it is predicted to gain under 4 meV more in the first or 8 meV in the second, and that gain is counted. One that runs out of steps may have up to 50 meV left. The size correction (after Kumagai and Oba) uses a static permittivity of 5.4 to 15.0 by axis.", "The remaining notes are on the crystal's structure and ground state.", "The gap in r²SCAN+rVV10 is typically 20 to 30% too narrow, by our tests."], "caution": "Some of these results are doubtful; see the notes after them.", "structure": {"cell": {"a": 6.298, "c": 6.549}, "sites": [["In", "2c", "1/3", "2/3", 0], ["Ge", "2e", 0, 0, 0.1782], ["S", "6k", 0.3433, 0, 0.2581]], "relaxed_in": "r²SCAN+rVV10", "starting_structure": "a calculated one from the Alexandria database"}, "values": {"host_band_gap_eV": 1.91, "stable_charges": [1, 0, -2, -3], "further_charges_may_be_stable": true, "transition_levels": [{"charges": "+1/0", "above_valence_band_eV": null, "below_conduction_band_eV": null}, {"charges": "0/-2", "above_valence_band_eV": 0.96, "below_conduction_band_eV": 0.95}, {"charges": "-2/-3", "above_valence_band_eV": 1.49, "below_conduction_band_eV": 0.42}], "formation_energy_with_fermi_level_at_valence_band_top_eV": {"+1": 3.28, "0": 3.66, "-1": 4.69, "-2": 5.58, "-3": 7.08}, "formation_energy_with_fermi_level_in_mid_gap_eV": 3.66, "growth_for_these_energies": {"favours_the_defect": "most", "chemical_potentials_from_elements_at_0_K_eV": {"In": -1.07}, "in_equilibrium_with": ["solid GeS₂ from the Materials Project", "solid In₂S₃ from the Materials Project"]}, "opposite_growth": {"chemical_potentials_from_elements_at_0_K_eV": {"In": -1.02}, "in_equilibrium_with": ["elemental Ge", "solid In₂S₃ from the Materials Project"], "adds_to_formation_energy_eV": 0.05}, "unpaired_electrons": {"+1": 0, "0": 1, "-2": 1, "-3": 0}}, "ground_state": {"method": "r²SCAN+rVV10", "program": "our DFT code", "energy_above_hull_meV_per_atom": 6, "magnetic_order": "none"}, "notes_on_the_results": {"notes": ["Aligned by the mean electrostatic potential, HSE06's valence-band top lies 0.31 eV below r²SCAN+rVV10's, and its conduction-band bottom 0.15 eV above r²SCAN+rVV10's, whose gap is 1.45 eV with the supercell's settings. Unless it is said below, a deep level stays put while those edges move, so its depth changes by that edge's shift.", "The level (+1/0) isn't settled, since if the localised hole comes out too deep, it comes out too near the valence band. The crossing (+1/−1) doesn't depend on that, and lies 0.71 eV above the valence-band top. The level (0/−2) takes more than one electron at once, but there the charge −1 lies 0.07 eV higher, so near that a negative U isn't shown.", "At a charge of +1, one S atom nearby moves 2.3 Å, into the empty site, and then has 2 S at 2.10 to 2.19 Å, and 5 atoms have between them formed 2 S–S bonds of 2.10 to 2.19 Å and 1 Ge–S bond of 2.61 Å. At a charge of −1, one S atom nearby moves 2.3 Å, into the empty site, and then has 2 S at 2.12 to 2.19 Å. At a charge of −2, with one unpaired electron, its 6 nearest S (at first 2.67 Å away) move about 0.1 Å outwards. At a charge of −3, its 6 nearest S (at first 2.67 Å away) move about 0.15 Å outwards. At a charge of 0 the defect has the localised hole. It is shared by two Ge that were already bonded, and hold 32% and 16% of its orbital. Their bond lengthens from 2.45 to 2.46 Å. The first Ge's 2 bonds to S, of 2.38 Å, shorten by 0.08 Å.", "At a charge of −1 the defect can capture an electron from the conduction-band bottom, which frees 1.02 eV. Its luminescence isn't settled, since with the atoms held the charge of −2 didn't stay on the defect, so these numbers are only for information. The atoms then rearrange, by 17.4 amu^½ Å in mass-weighted distance, and give 1.80 eV to phonons, which is more than that, so it gives off no light. An atom moves by 1.5 Å or more, so that distance is too long if a like site lies nearer. By the forces that set off that motion, the phonons' mean energy is 9 meV, and so the Huang–Rhys factor is 209. The two states' parabolas cross 0.08 eV up, which is the classical barrier to capture without light. Any error in HSE06's gap passes into these energies. This capture is at the level (−1/−2), 0.89 eV above the valence-band top and 1.02 eV below the conduction-band bottom. That isn't among the levels above, since the state at a charge of −1 misses being stable by 0.07 eV where it comes nearest. In that state, one S atom nearby moves 2.3 Å, into the empty site, and then has 2 S at 2.12 to 2.19 Å.", "Two or more of the vacancy's holes can bond the anions around it in many ways, and the search began from few of those. In our tests on cations' vacancies a wider one lowered some states by over 1 eV, and changed the stable charges of 25 of 38, mostly by adding a positive one low in the gap. So at the charges that hold that many holes the energy may be too high, and a stable charge or a level may be missing or wrong. Whether the perfect crystal traps a hole as deeply isn't known.", "These numbers aren't settled, and are only for information. Counted from the valence-band top, the runs put the level (+1/0) at 0.38 eV.", "The size correction reaches 2.1 eV, so the energy at a charge of −3 is less sure. Only the nearest neighbours are listed, so longer bonds may be left out.", "The remaining notes are on the crystal's structure and ground state.", "The crystal lies 6 meV per atom above another structure of this formula, one from our own calculations in space group R-3."]}, "run_times": {"this_property": ["Our DFT code, r²SCAN single point, 2 runs (10 atoms): 7 s (4×4×4 k-mesh) and 10 s (192 k-points) on 4 vCPUs (AMD EPYC).", "Our DFT code, r²SCAN single point with band energies, 2 runs (10 atoms, 4×4×4 k-mesh): 9 s (bands at 15 k-points) and 14 s (bands at 63 k-points) on 4 vCPUs (AMD EPYC).", "Our DFT code, HSE06 single point with band energies (10 atoms, 81 k-points, bands at 1 k-point): 60 s on 16 vCPUs (Intel Xeon).", "Our DFT code, r²SCAN single point with band energies (10 atoms, 96 k-points, bands at 4 k-points): 8 s on 4 vCPUs (Intel Xeon).", "Our DFT code, r²SCAN DFPT Γ-point phonons, permittivity and Born charges with their ground state (10 atoms, 81 k-points, further k-points of its own for the field's response): 93 s on 4 vCPUs (Intel Xeon 6975P-C).", "pydefect, finite-size charge corrections, 59 runs: 2 to 5 s each on 4 vCPUs, summing to 3.1 min.", "Its runs, timed or not, include those on the perfect crystal, and any on an element, but not those behind its hull of competing phases."]}}